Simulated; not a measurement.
{"formula": "KCuPuSeS2", "space_group": "P2_1/m", "property": "Bader charges", "method": {"name": "r²SCAN+rVV10, with Bader's analysis of the density", "program": "our DFT code", "known_error": "In our tests on over 100 crystals, our DFT code's and VASP's mean charges of an element differed by 0.01 e in the median, and by about 0.3 e at most, in perchlorates, where our DFT code's match a calculation with all the electrons."}, "notes": ["A Bader charge is not an oxidation state: in a salt it's usually smaller, and in an alloy it also counts how the atoms share the space.", "Our own script averages the atoms' charges, and gives any maximum of the density on a bond between two like atoms of a non-metal or metalloid to those atoms.", "Electrons between the atoms, as in an electride, count as an atom's unless the density has a maximum there.", "The values leave out spin–orbit coupling.", "The remaining notes are on the crystal's structure and ground state.", "A partly filled 5f shell has several states in r²SCAN, and a calculation can end in one that is up to 0.1 eV per atom above the lowest, with another gap and another ranking of the magnetic orders.", "r²SCAN puts the filled 5f levels of plutonium too high and the empty ones too low, which can close a gap, and then makes its magnetic order unreliable.", "r²SCAN+rVV10 can give a metal moments that are too large, or that the real one lacks, and can choose the wrong order."], "caution": "The crystal's structure or ground state is in some doubt; see the notes after the results.", "values": {"mean_charges_e": {"K": 0.82, "Cu": 0.4, "Pu": 1.89, "Se": -0.84, "S": -1.13}, "mean_basin_volumes_Å3": {"K": 20.8, "Cu": 13.6, "Pu": 19.0, "Se": 33.2, "S": 30.7}}, "structure": {"cell": {"a": 8.544, "b": 4.001, "c": 9.165, "beta": 106.26}, "sites": [["K", "2e", 0.1934, 0.25, 0.2285], ["Cu", "2e", 0.0789, 0.25, 0.5918], ["Pu", "2e", 0.6749, 0.25, 0.1582], ["Se", "2e", 0.7831, 0.25, 0.475], ["S", "2e", 0.118, 0.25, 0.8523], ["S", "2e", 0.5466, 0.25, 0.8493]], "relaxed_in": "r²SCAN+rVV10", "starting_structure": "a calculated one from the Open Quantum Materials Database"}, "ground_state": {"method": "r²SCAN+rVV10", "program": "our DFT code", "energy_above_hull_meV_per_atom": 42, "magnetic_order": "ferromagnetic", "kind_of_order_is_decided_in_this_method": false}, "notes_on_the_results": {"notes": ["The remaining notes are on the crystal's structure and ground state.", "The ground state's moments on plutonium are the spins alone, without the orbital moments that spin–orbit coupling brings. The real moments on plutonium, and their order, may be quite different, or they may vanish.", "The magnetic order is undecided, since the lowest states are too close to rank with confidence."]}, "run_times": {"this_property": ["Our DFT code, r²SCAN+rVV10 single point with Bader charges (12 atoms, 384 k-points, spin-polarised): 79 s on 16 vCPUs (AMD EPYC)."]}}